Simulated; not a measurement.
{"step": "Si–Si + HF → Si–F + H–Si", "site": "a vacancy of O", "place": "0.7 Å into the amorphous SiO₂ from interface 1, the upper (001) face of Si₀.₇₅Ge₀.₂₅ under SiO₂", "stack": "HfO₂/SiO₂ on Si₀.₇₅Ge₀.₂₅(001)", "series": ["the reactions of one O vacancy (at O100, a vacancy of O) in a stack of HfO₂/SiO₂ on Si₀.₇₅Ge₀.₂₅(001), by the reagent", "the step Si–Si + HF → Si–F + H–Si, at the O vacancy of amorphous SiO₂ in a stack of HfO₂/SiO₂ on Si₀.₇₅Ge₀.₂₅(001), by its depth at interface 1, the upper (001) face of Si₀.₇₅Ge₀.₂₅ under SiO₂", "Si–Si + HF → Si–F + H–Si, at the vacancy that O100 leaves in a stack of HfO₂/SiO₂ on Si(001), and in stacks of the same bonding, by the channel's share of Ge"], "model": "The clean cell has 289 atoms and is 10.9 × 10.9 Å in the plane. It repeats 16 Å of Si₀.₇₅Ge₀.₂₅, 6 Å of amorphous SiO₂, 10 Å of amorphous HfO₂ and 6 Å of amorphous SiO₂, with no vacuum. The cell is a periodic stack of 16 Å of Si₀.₇₅Ge₀.₂₅(001), at Si's r²SCAN lattice in the plane, and 10 Å of amorphous HfO₂, of about 9.5 g/cm³, with 6 Å of amorphous SiO₂ between them on each side. The alloy is ordered, and its outermost plane on each face is all Si. The channel's two faces have 24 Si–O and 4 Si–H bonds, and 2 Si–Si between their own atoms. The film has just enough oxygen to close every shell. The learned potentials NEP89 and PET-MAD melted the film and cooled it over about 160 ps, with restraints that kept the faces' chosen bonds, the layers and a small dipole, and kept it from crystallising. It was chosen from several such quenches for a clean gap and a weak field in the channel, in r²SCAN, as HfO₂/SiO₂ on Si(001), whose elements were then changed. r²SCAN made and undid 12 defects in it, to let it settle, and relaxed its atoms and its period. A real interface has many local structures, and this is only one model.", "method": "Plane-wave PAW DFT in our DFT code, with waves that fade out about a cutoff of 510 eV and end at 561, the one k-point (¼, ¼, ¼) and 0.01 eV of Gaussian smearing. A model of springs sketched routes for this step, with its possible partners and the sides from which they meet. A learned potential followed those, and proposed 3 routes. The meta-GGA r²SCAN took a single point at each one's top, and relaxed the ends of each, with all atoms free in a fixed lattice. It ran a climbing-image nudged elastic band of five inner images on 2 of them, and the one with about the lowest top is given, with a preference for the named bonds and for low ends. The screened hybrid HSE06 then relaxed that route's ends and band again. The values in the double range-separated hybrid HISS are single points on HSE06's structures. The values in r²SCAN+rVV10 and the GGA RPBE are single points on r²SCAN's structures. The periodic images of each stage's fitted dipole are removed by this study's own model of layered dielectrics. Every functional's start, top and end were solved with a search for lower electronic states. This is one step at one site of one model, and another mechanism can be lower. The energies have no vibrations, tunnelling or temperature.", "known_errors": "Against 10 measured activation energies of H₂'s reaction with dangling bonds and of the H's loss, with zero-point terms, HSE06 was 0.35 eV off on average (16% of their size). That missed our marks, but beat predicting no change between like cases. The others' mean misses were: HISS 0.36 eV (17%), r²SCAN 0.39 eV (18%). At the Si and Ge of a channel, its barriers counted from H₂ in the gas were on average 0.33 eV too low (21%), and its energies to free an H atom 0.48 eV too high (18%). Some of the measured barriers count from H₂ dissolved in the oxide, which could move that first error by 0.1 eV (6%) either way. Those are all in Si, SiGe, SiC or SiO₂, and no other material's, passivant's or step's energy was checked. In 162 cases drawn at random, a wider search from another seed found a top over 0.1 eV lower in r²SCAN for 11, by up to 1.05 eV (65% of its barrier). In 124 cases, VASP's r²SCAN barrier on the same structures differed by 0.01 eV on average (0.9%). A site alone was relaxed once from the clean stack's structure, with no search for lower forms. ", "notes": ["In r²SCAN another route's end, with the products placed otherwise, lies 0.08 eV under this one's, so the barrier from there is that much higher."], "conventions": "The reaction energy is the end's less the start's. Each is this route's own local minimum, with the reactants or the products side by side, and their lowest form can lie well under it. Atoms keep their numbers in the clean stack, but for added ones and the site's own H, which follow those, and z runs across the layers. Each near atom is given in one periodic image, so a bond may cross the cell's edge. An IAO charge is an atom's charge in our DFT code's intrinsic atomic orbitals.", "bonds_in_HSE06": {"broken": ["Si89–Si275", "F290–H291"], "formed": ["Si89–H291", "Si275–F290"]}, "barrier_eV": {"HSE06": 1.25, "HISS": 1.35, "r²SCAN": 1.11, "r²SCAN+rVV10": 1.09, "RPBE": 1.15}, "reverse_barrier_eV": {"HSE06": 2.8, "HISS": 3.08, "r²SCAN": 2.75, "r²SCAN+rVV10": 2.72, "RPBE": 2.47}, "reaction_energy_eV": {"HSE06": -1.55, "HISS": -1.72, "r²SCAN": -1.64, "r²SCAN+rVV10": -1.63, "RPBE": -1.32}, "eV over the neutral site alone and HF in the gas": {"start": {"HSE06": -0.16, "HISS": -0.2, "r²SCAN": -0.31, "r²SCAN+rVV10": -0.46, "RPBE": 0.14}, "top": {"HSE06": 1.09, "HISS": 1.16, "r²SCAN": 0.79, "r²SCAN+rVV10": 0.63, "RPBE": 1.29}, "end": {"HSE06": -1.71, "HISS": -1.92, "r²SCAN": -1.95, "r²SCAN+rVV10": -2.09, "RPBE": -1.18}}, "agreement_of_the_functionals": {"spread_of_the_barrier": "0.26 eV, or 21% of HSE06's barrier", "all_give_the_reaction_energy_one_sign": true}, "paths": {"HSE06": {"distance_along_it_angstrom": [0.0, 1.03, 1.97, 3.02, 4.06, 5.49, 7.12], "uncorrected_energy_eV": [0.0, 0.07, 0.25, 0.46, 1.25, -1.16, -1.55], "lengths_angstrom": {"Si89–Si275": [2.47, 2.47, 2.49, 2.61, 2.89, 3.62, 3.87], "Si89–H291": [3.42, 3.2, 2.78, 2.25, 1.84, 1.46, 1.48], "Si275–F290": [3.74, 3.3, 2.98, 2.86, 2.02, 1.59, 1.58], "F290–H291": [0.95, 0.93, 0.92, 0.94, 1.13, 1.92, 2.15]}}, "r²SCAN": {"distance_along_it_angstrom": [0.0, 1.36, 2.72, 4.0, 5.03, 6.15, 7.36], "uncorrected_energy_eV": [0.0, 0.05, 0.33, 1.11, -0.79, -1.5, -1.64], "lengths_angstrom": {"Si89–Si275": [2.48, 2.47, 2.55, 2.88, 3.4, 3.72, 3.87], "Si89–H291": [3.42, 3.17, 2.36, 1.84, 1.46, 1.47, 1.48], "Si275–F290": [3.73, 3.09, 2.98, 2.06, 1.63, 1.59, 1.58], "F290–H291": [0.95, 0.94, 0.94, 1.14, 1.83, 2.04, 2.16]}}}, "hydrogen's_vibrations_in_r²SCAN": {"moving_atoms_with_all_others_held": ["H291"], "harmonic_modes_per_cm": {"start": [715, 856, 3291], "top": ["608i", 876, 1187], "end": [619, 905, 2158]}, "zero_point_energy_to_add_eV": {"barrier": {"H": -0.174, "D": -0.123}, "reverse_barrier": {"H": -0.1, "D": -0.071}, "reaction_energy": {"H": -0.073, "D": -0.052}}}, "rates": {"about": "Estimates as (kT/h) exp(−barrier/kT), with any zero-point term above, and with no entropy or tunnelling. They are for atoms that already lie as at that end, so the supply of a reactant isn't in them. A barrier under 0.15 eV has none, nor has a path with no top between its ends, or an end that is held or that lies over a dip. The isotope ratio is from the harmonic partition functions of the modes above. An error of 0.1 eV is a factor of 18 at 125 °C, and of 6 at 400 °C.", "forward at 125 °C": {"log10_per_second": {"HSE06": -0.7, "HISS": -2.0, "r²SCAN": 1.1, "r²SCAN+rVV10": 1.3, "RPBE": 0.6}, "spread_in_decades": 3.3, "rate_over_that_with_D_for_every_moving_H": 4.7}, "forward at 400 °C": {"log10_per_second": {"HSE06": 5.1, "HISS": 4.3, "r²SCAN": 6.1, "r²SCAN+rVV10": 6.3, "RPBE": 5.8}, "spread_in_decades": 2.0, "rate_over_that_with_D_for_every_moving_H": 2.6}, "reverse at 125 °C": {"log10_per_second": {"HSE06": -21.3, "HISS": -24.8, "r²SCAN": -20.6, "r²SCAN+rVV10": -20.2, "RPBE": -17.1}, "spread_in_decades": 7.7, "rate_over_that_with_D_for_every_moving_H": 2.6}, "reverse at 400 °C": {"log10_per_second": {"HSE06": -7.1, "HISS": -9.2, "r²SCAN": -6.7, "r²SCAN+rVV10": -6.5, "RPBE": -4.6}, "spread_in_decades": 4.6, "rate_over_that_with_D_for_every_moving_H": 1.9}}, "electrons_in_HSE06": {"gap of Si₀.₇₅Ge₀.₂₅, eV": 0.91, "start": {"iao_charges": {"F290": -0.53, "H291": 0.45, "Si275": 1.46, "Si89": 0.47}}, "top": {"iao_charges": {"F290": -0.5, "H291": 0.24, "Si275": 1.67, "Si89": 0.42}}, "end": {"iao_charges": {"F290": -0.54, "H291": -0.11, "Si275": 1.9, "Si89": 0.69}}}, "ends_in_HSE06": {"start": [{"atom": "F290", "bonds_angstrom": {"H291": 0.947}}, {"atom": "H291", "bonds_angstrom": {"F290": 0.947}}, {"atom": "Si275", "bonds_angstrom": {"O205": 1.624, "O214": 1.632, "O103": 1.652, "Si89": 2.472}, "bond_angles_degrees": [99.5, 105.8, 106.5, 108.9, 113.5, 121.6]}, {"atom": "Si89", "bonds_angstrom": {"O98": 1.655, "Si83": 2.35, "Si86": 2.433, "Si275": 2.472}, "bond_angles_degrees": [96.1, 96.4, 99.5, 101.1, 108.2, 151.4]}], "end": [{"atom": "F290", "bonds_angstrom": {"Si275": 1.577}}, {"atom": "H291", "bonds_angstrom": {"Si89": 1.481}}, {"atom": "Si275", "bonds_angstrom": {"F290": 1.577, "O205": 1.609, "O103": 1.616, "O214": 1.617}, "bond_angles_degrees": [100.8, 105.3, 110.1, 111.7, 112.7, 115.3]}, {"atom": "Si89", "bonds_angstrom": {"H291": 1.481, "O98": 1.656, "Si86": 2.282, "Si83": 2.326}, "bond_angles_degrees": [99.0, 104.5, 106.2, 112.6, 117.2, 117.8]}]}, "near_atoms_in_HSE06_angstrom": {"start": {"H291": [-2.25, 0.96, -0.09], "F290": [-2.05, 0.04, -0.02], "Si89": [0.84, 0.33, -1.43], "Si275": [1.49, -1.04, 0.52], "O98": [1.85, 1.6, -1.11], "O205": [0.44, -2.06, 1.22], "O214": [2.16, -0.18, 1.73], "O107": [-1.85, -2.61, 0.14], "O103": [2.71, -1.92, -0.17], "Si86": [-0.83, 1.49, -2.77], "Si175": [-0.87, -2.99, 1.37], "O105": [-2.47, 2.52, -0.22], "O156": [0.77, 1.61, 3.08], "Si254": [2.27, 1.11, 2.7], "Si83": [1.86, -1.03, -3.05], "Si96": [-2.43, -2.81, -1.37], "O120": [2.94, 2.3, 1.87], "Si94": [-1.93, 3.22, -1.63], "Si92": [3.51, -1.87, -1.64], "O289": [-3.16, 1.94, 2.24], "Si251": [-2.78, 3.14, 1.26], "Si90": [2.88, 2.74, -1.67], "O237": [-1.42, 3.93, 1.67], "Ge87": [-3.64, -1.14, -2.63], "Si138": [-3.12, 0.91, 3.48], "Si78": [-2.29, 0.22, -4.12], "Si75": [0.44, -2.45, -4.27], "Ge73": [0.38, 2.86, -4.35], "H104": [-5.36, 0.18, -0.16], "Ge74": [3.17, 0.37, -4.43], "O220": [-4.17, 3.93, 1.08]}, "top, those over 0.1 Å from the start": {"H291": [0.0, 0.0, 0.0], "F290": [-0.25, -0.09, 1.09], "Si89": [0.78, 0.4, -1.62], "Si275": [1.44, -1.14, 0.73], "O205": [0.62, -2.42, 1.27], "O214": [2.2, -0.29, 1.87], "O107": [-1.75, -2.54, 0.14], "O103": [2.64, -1.78, -0.18], "Si86": [-0.87, 1.58, -2.9], "Si175": [-0.85, -3.11, 1.37], "O289": [-3.19, 1.78, 2.17], "Si251": [-2.79, 2.99, 1.19], "O237": [-1.43, 3.75, 1.67], "Ge73": [0.39, 2.94, -4.42], "O220": [-4.18, 3.82, 1.09]}, "end, those over 0.1 Å from the start": {"H291": [-0.56, -0.01, -1.0], "F290": [1.02, -0.21, 0.45], "Si89": [0.43, 0.6, -1.92], "Si275": [1.83, -1.4, 1.08], "O98": [1.51, 1.68, -1.28], "O205": [0.72, -2.49, 1.51], "O214": [2.58, -0.65, 2.3], "O107": [-1.6, -2.59, 0.16], "O103": [2.86, -2.01, -0.01], "Si86": [-1.0, 1.82, -3.21], "Si175": [-0.75, -3.18, 1.42], "O105": [-2.42, 2.44, -0.36], "O156": [0.94, 1.32, 3.17], "Si254": [2.48, 0.89, 2.87], "Si83": [1.74, -0.99, -2.99], "Si96": [-2.38, -2.77, -1.29], "O120": [2.96, 1.98, 1.78], "Si94": [-1.99, 3.29, -1.7], "Si92": [3.46, -1.79, -1.56], "O289": [-3.15, 1.74, 2.13], "Si251": [-2.74, 2.94, 1.15], "Si90": [2.7, 2.7, -1.74], "O237": [-1.38, 3.68, 1.66], "Ge87": [-3.62, -1.03, -2.57], "Si138": [-3.07, 0.81, 3.44], "Si78": [-2.42, 0.31, -4.23], "Ge73": [0.39, 3.12, -4.58], "H104": [-5.42, 0.31, -0.16], "O220": [-4.11, 3.79, 1.02]}}, "other_routes_in_r²SCAN": ["Its top lies 0.01 eV over the given one's."], "run_times": ["r²SCAN relaxation in our DFT code (289 atoms): 197 s on 16 vCPUs (AMD EPYC).", "r²SCAN single point with a search for lower states in our DFT code, 5 runs (288 to 290 atoms): 242 to 947 s each on 32 vCPUs (AMD EPYC, Intel Xeon).", "sketches of the reaction's routes from a model of springs: 6 s on 2 vCPUs (AMD EPYC).", "searches for saddles and their ends with a learned potential, and not DFT (290 atoms): 105 s on one shared H100.", "r²SCAN single point in our DFT code, 3 runs (290 atoms): 163 to 187 s each on 16 vCPUs (AMD EPYC, Intel Xeon).", "r²SCAN relaxation of a reaction's end in our DFT code, 7 runs (288 to 290 atoms): 191 to 460 s each on 16 vCPUs (Intel Xeon).", "r²SCAN elastic band in our DFT code, 2 runs (290 atoms): 3,309 to 4,422 s each on 32 vCPUs (Intel Xeon).", "HSE06 relaxation in our DFT code (289 atoms): 642 s on 32 vCPUs (AMD EPYC).", "HSE06 single point with a search for lower states in our DFT code (289 atoms): 87 s on one H200.", "HSE06 relaxation of a reaction's end in our DFT code, 3 runs (288 to 290 atoms): 336 to 1,288 s each on 32 vCPUs (AMD EPYC, Intel Xeon).", "HSE06 elastic band in our DFT code (290 atoms): 220 s on one H100.", "HSE06 single point with a search for lower states in our DFT code, 4 runs (288 to 290 atoms): 81 to 92 s each on one H100.", "HISS single point with a search for lower states in our DFT code, 5 runs (288 to 290 atoms): 98 to 135 s each on one H100.", "RPBE single point with a search for lower states in our DFT code, 5 runs (288 to 290 atoms): 91 to 328 s each on 32 vCPUs (AMD EPYC, Intel Xeon).", "r²SCAN+rVV10 single point with a search for lower states in our DFT code, 5 runs (288 to 290 atoms): 119 to 432 s each on 32 vCPUs (AMD EPYC, AMD EPYC 9755, Intel Xeon).", "r²SCAN displacements of hydrogen in our DFT code, 3 runs (290 atoms): 464 to 649 s each on 16 vCPUs (Intel Xeon, Intel Xeon 6975P-C)."]}